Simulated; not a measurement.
{"formula": "BaFeRuAs2", "space_group": "I-4m2", "property": "magnetic moments under pressure", "method": {"name": "r²SCAN, from cells of slightly less and more volume with the shape and atoms relaxed, at 0 K", "program": "dft", "known_error": "In our tests of r²SCAN on three strongly magnetic metals, the net moment's fall with pressure was within 12% of the measured one in two of them, but three times too small in YFe₂, and in 29 crystals whose d ln m/d ln V was 1 or more, another meta-GGA found no magnetic order in half, and typically differed by a factor of two in the rest."}, "notes": ["The remaining notes are on the crystal's structure and ground state.", "r²SCAN puts the magnetic metals Cr, Fe and Co too low in energy beside many of their compounds, so one that has been made can seem unstable, most of all where that element is among its competing phases.", "r²SCAN can give a metal moments that are too large, or that the real one lacks, and can choose the wrong order."], "values": {"log_moment_slope_with_log_volume": 0.6, "hydrostatic_bulk_modulus_GPa": 74.6}, "structure": {"cell": {"a": 4.025, "c": 13.068}, "sites": [["Ba", "2a", 0, 0, 0], ["Fe", "2c", 0, 0.5, 0.25], ["Ru", "2d", 0, 0.5, 0.75], ["As", "4e", 0, 0, 0.3538]], "relaxed_in": "r²SCAN", "starting_structure": "a calculated one from the Materials Project"}, "ground_state": {"method": "r²SCAN", "program": "dft", "energy_above_hull_meV_per_atom": 58, "magnetic_order": "antiferromagnetic"}, "notes_on_the_results": {"notes": ["With 2% less and more volume (steps of 0.02 in ln V), and the shape and atoms relaxed, in the same magnetic order, the pressure changes by +1.56 and −1.42 GPa, which is a bulk modulus of 74.6 GPa. Each 1% of volume changes a by 0.32% and c by 0.36%.", "The integral of the spin density's size, which is 0.67 μB per atom, changes by −1.23% when squeezed and by +1.17% when stretched, so d ln m/d ln V is 0.60."]}, "run_times": {"this_property": ["r²SCAN relaxation in a fixed cell, 6 runs (10 atoms, 420 k-points, spin-polarised): from 24 s (1 step) to 71 s (3 steps) on 16 vCPUs, summing to 3.7 min."]}}